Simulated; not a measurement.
{"formula": "TmMnGe", "space_group": "P-62m", "property": "magnetic ground state among collinear orders", "method": {"name": "r²SCAN", "program": "our DFT code", "known_error": "On metals of V to Ni other than oxides and halides in our tests, it told rightly whether a magnet has a net moment or is an antiferromagnet in 82 of 96, made strong magnets' net moments 14% too large on average, and gave moments to 13 of 22 that have no magnetic order. Its competing phases and elements may have used one too. Put on one zero, their energies agreed within 0.13 meV per atom in nine of ten, but about one magnetic run in fifty ended in another state."}, "notes": ["The moments are spins alone, and a site's is that within a sphere whose radius is about 0.4 of its atom's shortest bond.", "A label such as Ge2 counts that element's sites, in the structure's order.", "A real form can lie above another if it is made at high pressure or temperature. DFT can also misrank two forms, as r²SCAN puts rutile above anatase, and hcp Co above bcc.", "Tm is calculated as trivalent, with its 4f electrons held in the core, so their moment and levels are left out. Its PAW file is pslibrary's, regenerated with an added f projector that was set by agreement with VASP.", "r²SCAN can give a metal moments that are too large, or that the real one lacks, and can choose the wrong order.", "r²SCAN's large moments on Mn made several metals' volumes over 5% too large in our tests."], "caution": "Some of these results are doubtful; see the notes after them.", "values": {"magnetic_order_without_4f_moments": "antiferromagnetic", "kind_of_order_is_decided_in_this_method": true, "net_moment_without_4f_moments_μB_per_formula_unit": 0.0, "site_moments_without_4f_moments_μB": {"Tm": [0.12, -0.12, 0.04, -0.04], "Mn": [3.75, -3.75, 3.68, -3.68], "Ge2": [0.06, -0.06, 0.02, -0.02]}, "list_of_orders": [{"order": "parallel spins", "energy_meV_per_magnetic_atom": 0}, {"order": "the ground state's order (spins opposed in 2/3 of the Mn–Mn pairs at 3.03 Å, none at 4.05 Å and 1/3 at 4.68 Å)", "energy_meV_per_magnetic_atom": 17.2}, {"order": "spins opposed in none of the Mn–Mn pairs at 3.03 Å, none at 4.05 Å and 2/3 at 4.68 Å", "energy_meV_per_magnetic_atom": 23}, {"order": "spins opposed in none of the Mn–Mn pairs at 3.03 Å, all at 4.05 Å and 2/3 at 4.68 Å", "energy_meV_per_magnetic_atom": 29}]}, "structure": {"cell": {"a": 6.958, "c": 4.096}, "sites": [["Tm", "3f", 0.416, 0, 0], ["Mn", "3g", 0.7626, 0, 0.5], ["Ge", "1a", 0, 0, 0], ["Ge", "2d", "1/3", "2/3", 0.5]], "relaxed_in": "r²SCAN", "starting_structure": "a measured one from the Crystallography Open Database"}, "ground_state": {"method": "r²SCAN", "program": "our DFT code", "energy_above_hull_meV_per_atom": 13}, "notes_on_the_results": {"notes": ["By their coarse meshes of k-points, the list's energies can be several meV off.", "The crystal lies 13 meV per atom above another structure of this formula, a measured one (COD 1533959) in space group Pnma.", "Spins are opposed in 2/3 of the Mn–Mn pairs at 2.86 Å and in none at 4.10 Å. The spins form (100) layers 1.4 to 3.2 Å apart, three up and three down.", "This is the lowest state found from ten collinear starts. The list's distances and energies, per Mn, are from rougher runs with fewer k-points, on the structure relaxed from parallel spins. With the two compared states relaxed and with the full k-points, this state lies 16.7 meV per Mn below parallel spins. The list leaves out further states, from +38 up.", "In its magnetic order, a distortion strains the crystal by up to 1.4% and shifts atoms by up to 0.04 Å, which is averaged out in the structure that is given."]}}